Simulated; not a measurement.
{"formula": "FeHfF6", "space_group": "Immm", "property": "vacancy", "of": {"defect": "F vacancy", "charge": 0}, "method": {"name": "r²SCAN+U (U = 2.5 eV on Fe) supercell, relaxed in a fixed cell", "program": "dft", "known_error": ""}, "notes": ["Only the neutral defect was calculated, though in a crystal with a gap a charged one may cost less.", "An element's sites are numbered in the order in which the structure lists them.", "The values leave out spin–orbit coupling.", "The remaining notes are on the crystal's structure and ground state.", "In our tests on five chlorides and bromides, the gap in r²SCAN with a U was up to 1.5 eV too narrow. We have tested no fluoride, whose gap may be several eV too narrow.", "r²SCAN+U can choose the wrong magnetic order, or give one to a crystal that really has none.", "With a U, an order of the d orbitals can distort a crystal far more than it really does."], "structure": {"cell": {"a": 5.663, "b": 5.811, "c": 8.167}, "sites": [["Fe", "2a", 0, 0, 0], ["Hf", "2c", 0.5, 0.5, 0], ["F", "4i", 0, 0, 0.2558], ["F", "8n", 0.2501, 0.2562, 0]], "relaxed_in": "r²SCAN+U (U = 2.5 eV on Fe)", "starting_structure": "a calculated one from the Materials Cloud three-dimensional crystals database, as copied in the data set Massive Atomic Diversity"}, "values": {"formation_energy_with_its_atom_put_in_its_element_eV": null, "element_as": null, "change_of_net_moment_muB": null}, "ground_state": {"method": "r²SCAN+U", "program": "dft", "energy_above_hull_meV_per_atom": 17, "magnetic_order": "antiferromagnetic"}, "notes_on_the_results": {"notes": ["Its energy isn't settled. It changes how the orbitals are filled over 5.0 Å away, so the supercell has left the crystal's state. In a supercell of 64 atoms that repeats every 11.3 Å, the calculation gave 6.53 eV for the vacancy on F2, against F₂'s fitted energy. The vacancy is set against the supercell relaxed without it, which lies 0.05 eV under the undistorted crystal. The cell's net moment changed by 1.00 μB. A lone vacancy's energy in this crystal may be very different, so nothing here counts as a value. A learned potential (PET-OMat) gave DFT its first guess.", "The remaining notes are on the crystal's structure and ground state.", "The crystal's relaxation began in space group Fm-3m with 8 atoms in the primitive cell, and didn't keep that symmetry."]}, "run_times": {"this_property": ["The learned potential PET-OMat, relaxations of a supercell with a vacancy (63 atoms, 2 defect positions): 4.1 min on 16 vCPUs (AMD EPYC).", "r²SCAN+U relaxation in a fixed cell, 6 runs (8 k-points, spin-polarised): from 2.8 min (63 atoms, 7 steps) to 12 min (63 atoms, 20 steps) on 16 vCPUs (AMD EPYC), summing to 40 min.", "r²SCAN+U single point (16 atoms, 32 k-points, spin-polarised): 17 s on 4 vCPUs (AMD EPYC).", "r²SCAN+U single point, 4 runs (spin-polarised): from 12 s (16 atoms, 64 k-points) to 2.7 min (64 atoms, 16 k-points) on 16 vCPUs (AMD EPYC), summing to 5.9 min.", "r²SCAN+U relaxation in a fixed cell, with its SCF unconverged (63 atoms, 8 k-points, spin-polarised): 14 min on 16 vCPUs (AMD EPYC).", "Together these used 17 vCPU-hours.", "Its runs, timed or not, include those on the perfect crystal, but not any shared ones behind its element's energy."]}}